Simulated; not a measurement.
{"formula": "AgSnP2Se6", "space_group": "C2", "property": "plasma frequency and Fermi velocity", "method": {"name": "r²SCAN+rVV10", "program": "The DFT code and BoltzTraP2 26.3.1", "known_error": "In our tests on 28 metals, its plasma frequencies missed the measured ones by 13% in the median and were mostly too high, most of all in the magnets Fe and FeSn, at 1.7 and 2.6 times the measured."}, "notes": ["BoltzTraP2 interpolated the bands from 251 irreducible k-points. The sums over the Fermi surface are at 300 K, without spin–orbit coupling. The plasma frequency is Drude's, unscreened. All electrons are taken to have one mean free path λ, which isn't calculated. Correlations that make electrons heavier are left out."], "structure": {"cell": {"a": 6.568, "b": 11.387, "c": 7.095, "beta": 107.9}, "sites": [["Ag", "2a", 0, 0, 0], ["Sn", "2a", 0, 0.6642, 0], ["P", "4c", 0.0547, 0.3313, 0.1681], ["Se", "4c", 0.2429, 0.1714, 0.2641], ["Se", "4c", 0.2349, 0.3335, 0.7403], ["Se", "4c", 0.2479, 0.4896, 0.2665]], "relaxed_in": "r²SCAN+rVV10", "starting_structure": "a calculated one, made by putting other elements into a structure from the Materials Project or the Crystallography Open Database and relaxing it with the learned potential PET-OMat"}, "values": {"plasma_frequency_eV": 1.73, "rms_fermi_velocity_1e5_m_per_s": 2.71, "resistivity_times_mean_free_path_1e-16_ohm_m2": 47.2, "lowest_plasma_frequency_eV": 1.26, "highest_plasma_frequency_eV": 1.97, "resistivity_times_mean_free_path_along_best_axis_1e-16_ohm_m2": 38.6, "resistivity_times_mean_free_path_along_worst_axis_1e-16_ohm_m2": 77.8}, "ground_state": {"method": "r²SCAN+rVV10", "program": "dft", "energy_above_hull_meV_per_atom": 18, "magnetic_order": "none"}, "notes_on_the_results": {"notes": ["The plasma frequency is 1.97 eV at 11° from the normal to the bc plane, 1.88 along b and 1.26 at 11° from c, with a root mean square of 1.73. On their own k-mesh, these sums have 0.39 states per eV and atom at the Fermi level.", "The resistivity times λ is 38.6 × 10⁻¹⁶ Ω m² along b, 40.3 at 9° from the normal to the bc plane and 77.8 at 9° from c, with a harmonic mean of 47.2."]}, "run_times": {"this_property": ["r²SCAN+rVV10 single point with band energies (10 atoms, 180 k-points, bands at 88 k-points): 17 s on 16 vCPUs (AMD EPYC).", "r²SCAN+rVV10 single point with band energies, 2 runs (10 atoms, 180 k-points): 4 s (bands at 320 k-points) and 4 s (bands at 251 k-points) on one H100 GPU.", "BoltzTraP2, band interpolation and Boltzmann transport, 2 runs (10 atoms, 2 bands): 2 s (88 irreducible k-points) and 2 s (251 irreducible k-points) on 4 vCPUs (Intel Xeon).", "Together these used 4.8 vCPU-minutes and 8 s of an H100."]}}